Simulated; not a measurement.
{"formula": "BaBiO2(NO3)", "space_group": "Cm", "property": "Seebeck coefficient against doping and temperature", "of": {"carriers": "electrons"}, "method": {"name": "Boltzmann equation at a constant relaxation time, on r²SCAN's bands with spin–orbit coupling", "program": "The DFT code and BoltzTraP2 26.3.1", "known_error": "In our only tests with gaps over 1 eV in r²SCAN, on three oxides and TiCoSb, whose gaps reach 2.2 eV, it fell short of all 14 measured coefficients, typically by a third."}, "notes": ["BoltzTraP2 interpolated the bands from 136 k-points that symmetry leaves distinct, and misses further points near the edges by about 1 meV.", "Each mass is that of one parabolic band with as many electrons and the same conductivity or Seebeck coefficient.", "The values without an axis are for grains of all orientations side by side. In so low a symmetry the axes are the conductivity's principal ones, which are found anew at each doping and temperature.", "While one sign of carrier conducts, the coefficient depends on how the relaxation time changes with energy, and not on its length. The second set of values has scattering in proportion to the density of states, which in doped crystals missed measurements by more, nearly always falling short, and sometimes had the wrong sign.", "The highest power factor is sought among the dopings of 10¹⁷ to 10²¹ per cm³ that give the coefficient the carriers' own sign, and leave the Fermi level within 0.5 eV of the gap.", "Doping only moves the Fermi level in the static crystal's bands, which is crude at 10²¹ per cm³. Phonon drag and polarons are left out, and whether the crystal can be so doped or so heated isn't calculated."], "values": {"net_doping_per_cm3": [1e+18, 1e+19, 1e+20, 1e+21], "seebeck_coefficient_microvolt_per_K": {"300 K": [-658, -460, -265, -91], "600 K": [-726, -527, -329, -130], "900 K": [-754, -556, -357, -155]}, "seebeck_coefficient_with_scattering_by_density_of_states_microvolt_per_K": {"300 K": [-594, -396, -200, -23], "600 K": [-676, -478, -280, -82], "900 K": [-716, -518, -320, -118]}, "seebeck_coefficient_by_axis_microvolt_per_K": {"best conducting": {"300 K": [-648, -450, -255, -75], "600 K": [-713, -514, -316, -115], "900 K": [-740, -542, -343, -139]}, "second": {"300 K": [-673, -475, -282, -114], "600 K": [-742, -543, -345, -145], "900 K": [-763, -564, -365, -161]}, "third": {"300 K": [-665, -466, -269, -92], "600 K": [-736, -537, -339, -147], "900 K": [-779, -581, -383, -189]}}, "conductivity_over_relaxation_time_1e18_per_ohm_m_s": {"300 K": [0.007, 0.069, 0.66, 4.6], "600 K": [0.0035, 0.035, 0.34, 2.7], "900 K": [0.0022, 0.022, 0.21, 1.8]}, "conductivity_over_relaxation_time_by_axis_1e18_per_ohm_m_s": {"best conducting": {"300 K": [0.012, 0.12, 1.1, 7.2], "600 K": [0.0055, 0.055, 0.53, 3.9], "900 K": [0.0032, 0.032, 0.31, 2.5]}, "second": {"300 K": [0.0062, 0.062, 0.6, 4.8], "600 K": [0.0036, 0.036, 0.36, 3.0], "900 K": [0.0024, 0.024, 0.23, 2.0]}, "third": {"300 K": [0.0027, 0.027, 0.26, 1.7], "600 K": [0.0014, 0.014, 0.14, 1.1], "900 K": [0.00094, 0.0094, 0.092, 0.8]}}, "fermi_level_above_the_conduction_band_bottom_eV": {"300 K": [-0.14, -0.08, -0.02, 0.06], "600 K": [-0.35, -0.23, -0.11, 0.02], "900 K": [-0.58, -0.4, -0.22, -0.03]}, "conductivity_mass_in_electron_masses": {"300 K": [4.1, 4.1, 4.2, 6.1], "600 K": [8.0, 8.0, 8.2, 11], "900 K": [13, 13, 13, 16]}, "seebeck_mass_in_electron_masses": {"300 K": [3.6, 3.6, 3.6, 3.2], "600 K": [3.0, 3.0, 3.0, 2.5], "900 K": [2.5, 2.5, 2.5, 2.1]}, "highest_power_factor_over_relaxation_time_1e10_W_per_m_K2_s": {"300 K": 5.7, "600 K": 5.6, "900 K": 4.6}, "doping_at_that_power_factor_per_cm3": {"300 K": 3e+20, "600 K": 5e+20, "900 K": 6e+20}, "seebeck_coefficient_at_that_power_factor_microvolt_per_K": {"300 K": -176, "600 K": -197, "900 K": -203}, "gap_of_these_bands_eV": 2.48}, "structure": {"cell": {"a": 5.741, "b": 15.434, "c": 6.007, "beta": 90.62}, "sites": [["Ba", "4b", 0, 0.1521, 0], ["Bi", "4b", -0.0065, 0.3138, 0.4985], ["N", "2a", 0.4594, 0, 0.0297], ["N", "2a", 0.9763, 0, 0.5332], ["O", "2a", 0.0717, 0, 0.7238], ["O", "2a", 0.2788, 0, 0.1454], ["O", "4b", 0.0472, 0.4293, 0.972], ["O", "4b", 0.2421, 0.2496, 0.7216], ["O", "4b", 0.2443, 0.2515, 0.2758], ["O", "4b", 0.4291, 0.4295, 0.4418]], "relaxed_in": "r²SCAN", "starting_structure": "a calculated one from the Alexandria database"}, "ground_state": {"method": "r²SCAN", "program": "dft", "energy_above_hull_meV_per_atom": 0, "magnetic_order": "none"}, "notes_on_the_results": {"notes": ["The bands have a gap of 2.48 eV, against a gap of 2.46 eV without spin–orbit coupling.", "Within 0.3 eV of their bottom, the conduction bands have minima at Γ (one valley), at the zone-boundary point k = (0, 1, 0.5) (one valley, in one spin–orbit branch, 0.11 eV higher) and at the zone-boundary point k = (0, 1, 0.5) (one valley, 0.26 eV higher). Here k is in the reciprocal axes of the conventional cell. Valleys with a barrier of under 15 meV between them count as one. Where the coupling parts the spins, a valley that is named for a point may lie beside it.", "The remaining notes are on the crystal's structure and ground state.", "Without spin–orbit coupling, a wide gap in r²SCAN of an oxide of Bi is typically within about 10% of the measured edge of absorption."]}, "run_times": {"this_property": ["r²SCAN+SOC single point with band energies, 2 runs (16 atoms, 36 k-points): 37 s (bands at 53 k-points) and 59 s (bands at 123 k-points) on 16 vCPUs (AMD EPYC).", "BoltzTraP2, band interpolation and Boltzmann transport (16 atoms, 16 bands, 136 irreducible k-points): 4 s on 4 vCPUs (Intel Xeon).", "BoltzTraP2, band interpolation and search for valleys (16 atoms, 16 bands, 136 irreducible k-points): 2 s on 4 vCPUs (Intel Xeon).", "Together these used 26 vCPU-minutes."]}}